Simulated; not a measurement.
{"formula": "BaCaLa2Co", "space_group": "P4/mmm", "property": "magnetocrystalline anisotropy and orbital moments", "method": {"name": "r²SCAN with spin–orbit coupling, in the projected form, by second variation, summed by tetrahedra", "program": "dft", "known_error": "On 20 ferromagnetic metals in our tests, given their measured structures and orders, it had the measured easy direction for 16 and the anisotropy constant within a factor of two for 10, but another order can reverse its sign. r²SCAN has no unique form for spins that can tilt. On 60 random magnets with small cells, in the DFT code but with smearing, older PAW data and coarser k-meshes, the spin–orbit part in its multicollinear form, which we trust less, differed from the projected form's by a median of 21%, and had the other sign for 6. In the projected form, second variation came within 10% of self-consistent runs for 56 of the 58 of those that had both."}, "notes": ["In the calculated order, spins are opposed in all of the Co–Co pairs at 5.52 Å and in none at 6.02 Å. The real crystal's pattern can be another.", "The anisotropy is for 0 K, and includes the dipolar energy. We haven't tested the orbital moments against measurements."], "caution": "The crystal's structure or ground state is in some doubt; see the notes after the results.", "values": {"anisotropy_constant_MJ_per_m3": -0.12, "anisotropy_energy_meV_per_magnetic_atom": -0.14, "easy_plane_at_right_angles_to": "c", "direction_is_clear_of_the_k_point_error": true, "orbital_moments_μB": {"spins along c": {"Ca": 0.003, "Co": 0.039}, "spins along a": {"Ca": 0.0, "Co": 0.045}}}, "structure": {"cell": {"a": 5.521, "c": 6.019}, "sites": [["Ba", "1a", 0, 0, 0], ["Ca", "1c", 0.5, 0.5, 0], ["La", "2e", 0, 0.5, 0.5], ["Co", "1d", 0.5, 0.5, 0.5]], "relaxed_in": "r²SCAN", "starting_structure": "a calculated one from the Alexandria database"}, "ground_state": {"method": "r²SCAN", "program": "dft", "energy_above_hull_meV_per_atom": null, "magnetic_order": "antiferromagnetic", "kind_of_order_is_decided_in_this_method": false}, "notes_on_the_results": {"notes": ["Spin–orbit coupling is added to the collinear state by second variation. In r²SCAN the spin moments within atomic spheres are Ca ±0.06, Co ±0.86 μB.", "The spins lie in the plane at right angles to c. Along c they cost 0.142 meV per magnetic atom more, so K = −0.124 MJ/m³, to within about 0.006 from the k-points and how they are summed.", "In meV per magnetic atom, the energy along a less that along c is made of −0.151 from spin–orbit coupling in second variation with smearing, +0.009 from removing the smearing and +0.000 from the dipolar fields between the atoms (without a sample's shape). Half the change in each element's spin–orbit energy is Ba −0.015, Ca +0.000, La −0.098, Co −0.034. That splits what two elements cause together equally between them, and would add up to the first part if second order were exact.", "Orbital moments are means over a site's atoms, projected on orthogonalised (Löwdin) atomic orbitals, in second variation, and positive where parallel to the atom's spin.", "The dipolar part is summed over the spin density of the run without spin–orbit coupling. It leaves out each atom's field on itself, taking an atom to be all the points that lie nearest to it.", "In its projected form, r²SCAN sees the spin density only along the direction that is being tested, so a tilt of the spins away from that direction has no exchange field.", "The finest k-mesh has 864 points. The directions' energies are summed on it by tetrahedra, which have no smearing but converge more slowly with the k-mesh. The density, the spin and orbital moments and the elements' shares have a Gaussian smearing of 0.1 eV. The PAW data and the cutoff, of 561 eV, are the defaults of the DFT code.", "The remaining notes are on the crystal's structure and ground state.", "The magnetic order is undecided, since the lowest states are too close to rank with confidence. Only some starts reach its moments, and DFT often gives such a metal moments that the real one lacks, so this one's may not be real.", "The energy above the hull isn't given."]}, "run_times": {"this_property": ["r²SCAN single point (10 atoms, 108 k-points, spin-polarised): 86 s on 4 vCPUs (Intel Xeon).", "NumPy and SciPy, dipolar sum over the spin density: 12 s on 4 vCPUs (Intel Xeon).", "r²SCAN single point with force-theorem magnetic anisotropy, continued from the converged state (10 atoms, 108 k-points, 864-point k-mesh for the non-self-consistent bands, spin-polarised): 9.3 min on 4 vCPUs (Intel Xeon).", "Together these used 44 vCPU-minutes."]}}